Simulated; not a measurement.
{"formula": "Na3SnCl6", "space_group": "R3", "property": "refractive index and optical absorption", "method": {"name": "r²SCAN+rVV10 by independent particles, moved to HSE06's gap, without excitons, local fields, phonons or spin–orbit coupling", "program": "dft", "known_error": "We have no test on magnets, and in our tests on 54 other crystals with direct gaps over 1.2 eV, it missed the refractive index measured below the gap by 3% on average."}, "notes": ["The onsets share the error of HSE06's gap. We have no test on such magnets, and in our tests on 44 magnetic insulators of 3d metals HSE06 missed the measured gap by 0.7 eV on average.", "The remaining notes are on the crystal's structure and ground state.", "r²SCAN+rVV10 can choose the wrong magnetic order, or give one to a crystal that really has none."], "caution": "Some of these results are doubtful; see the notes after them.", "values": {"refractive_index_at_long_wavelengths": 1.86, "electronic_permittivity": 3.46, "refractive_index_at_589_nm": 1.83, "refractive_index_at_589_nm_by_polarisation": {"across c": 1.84, "along c": 1.8}, "birefringence_at_long_wavelengths": 0.098, "birefringence_at_589_nm": 0.048, "abbe_number": null, "onset_of_direct_absorption_at_1_per_μm_eV": 1.05, "onset_above_band_gap_eV": 0.08, "onset_of_direct_absorption_at_10_per_μm_eV": 1.05, "direct_absorption_at_589_nm_per_μm": 0, "efficiency_of_an_ideal_solar_cell_0.5_μm_thick_by_direct_absorption_percent": 2.4}, "structure": {"cell": {"a": 6.886, "c": 18.411}, "sites": [["Na", "3a", 0, 0, 0], ["Na", "3a", 0, 0, 0.1988], ["Na", "3a", 0, 0, 0.4922], ["Sn", "3a", 0, 0, 0.6901], ["Cl", "9b", 0.0325, 0.34, 0.7648], ["Cl", "9b", 0.0373, 0.6695, 0.2676]], "relaxed_in": "r²SCAN+rVV10", "starting_structure": "a calculated one from the Alexandria database"}, "ground_state": {"method": "r²SCAN+rVV10", "program": "dft", "energy_above_hull_meV_per_atom": 74, "magnetic_order": "antiferromagnetic"}, "notes_on_the_results": {"notes": ["Every transition is moved up by 0.54 eV, which makes the least direct gap 1.05 eV, as in HSE06. The band gap in HSE06 is 0.97 eV, and without phonons nothing is absorbed between the two.", "The transition across r²SCAN+rVV10's least direct gap is weak: its Kane energy 2|p|²/m is 0.10 eV, as a mean over polarisations (0.00 across c and 0.29 along c). No transition at that point up to 3.0 eV higher has a mean Kane energy of 1 eV. But absorption is strong just above that gap, so the transition across the least direct gap doesn't describe the edge.", "Up to 8 eV, the mean ε₂, smoothed by 0.1 eV, has peaks of 1.1 at 3.6 eV, 4.2 at 5.0 eV and 3.9 at 5.6 eV.", "The mean index rises by 0.0711 from 656 to 486 nm, for an Abbe number of 11.7, which doesn't count, since the crystal absorbs at or near those wavelengths.", "Sunlight (AM1.5G) offers 49.8 mA/cm² above the band gap of 0.97 eV, of which a film 500 nm thick on a mirror, with no reflection at its front, absorbs 4.2 by direct transitions. With only the radiative loss of a perfect absorber with that gap, a film's efficiency would be 2.4%. That is as uncertain as the absorption near the edge.", "The shift exceeds the gap that it corrects, so the strength of the absorption near the edge is uncertain. Where that absorption is strong, the index is uncertain too, even at long wavelengths. In a magnet one shift for all transitions is crude, and those within an ion's own shell, which colour many such crystals, are missing.", "The remaining notes are on the crystal's structure and ground state.", "In r²SCAN+rVV10, a gap as narrow as this crystal's is often half the real one, or less.", "By the formula's charges, its Sn has a partly filled s shell, so in the real crystal those ions may split into two valences, and have no moments. In our tests the lowest forms of BaBiO₃, SrBiO₃ and BiO₂ had two Bi sites and no moments."]}, "run_times": {"this_property": ["HSE06 single point with band energies (20 atoms, 16 k-points, bands at 4 k-points, spin-polarised): 2.7 min on 16 vCPUs (Intel Xeon).", "r²SCAN+rVV10 single point with independent-particle optics (20 atoms, 98 k-points, 175 bands, k·p interpolation between the k-points, spin-polarised): 1.9 min on 16 vCPUs (Intel Xeon).", "r²SCAN+rVV10 single point with independent-particle optics (20 atoms, 98 k-points, 1 k-point for the optics, 30 empty bands, spin-polarised): 75 s on 16 vCPUs (Intel Xeon).", "Together these used 94 vCPU-minutes."]}}